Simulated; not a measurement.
{"formula": "InP", "space_group": "F-43m", "property": "the electronic and static permittivities, Born charges and optical vibrations at Γ", "method": {"name": "the dielectric response, starting from the crystal as relaxed in r²SCAN+D3", "program": "our DFT code", "run_in": "r²SCAN+D3", "as_run": ["Our DFT code calculated the response to a field and the vibrations at Γ by perturbation theory in r²SCAN+D3, for the relaxed crystal. The k-mesh may be coarse for the vibrations. It wasn't refined further, since a small error in their forces would change the static permittivity by under 4%."], "by_quantity": ["birefringence: r²SCAN+D3, of the electrons alone, at long wavelengths; in size", "refractive index: r²SCAN+D3, of the electrons alone, at long wavelengths"], "in_general": "Perturbation theory gives the electronic permittivity and, except in most magnets, the Born charges. Where it can't take the ground state's functional, another stands in. Harmonic vibrations give the ions' part. Against measurements, r²SCAN's electronic permittivity was typically 5% off (HSE06's 2%), at worst 31% high or 66% low, and the top frequency 3%. Across 120 crystals, r²SCAN's static permittivity was typically 4% off below 20, and 21% above. Our DFT code gives the electrons' response and force constants. A repeat uses VASP. Our own scripts take slopes where runs give only forces or Berry phases, impose symmetry and sum rules, find the modes, and apply Gonze and Lee's formulas.", "caveats": ["In our tests r²SCAN's ε∞ was 7% above measurement in GaAs, but 29% in Cu₂O, whose band edge has d states."]}, "caution": "Some of these results are doubtful; see the notes after them.", "values": {"electronic_permittivity": 9.59, "static_permittivity": 12.5, "refractive_index": 3.097, "birefringence": 0, "lowest_optical_vibration_at_Γ_in_cm⁻¹": 301, "highest_vibration_at_Γ_without_the_longitudinal_shift_in_cm⁻¹": 301, "highest_vibration_at_Γ_with_the_longitudinal_shift_in_cm⁻¹": 343}, "structure": {"cell": {"a": 5.881}, "sites": [["In", "4a", 0, 0, 0], ["P", "4c", 0.25, 0.25, 0.25]], "relaxed_in": "r²SCAN+D3", "starting_structure": "a measured one from the Crystallography Open Database"}, "notes_on_the_results": {"notes": ["Our DFT code calculated the response to a field and the vibrations at Γ by perturbation theory in r²SCAN+D3, for the relaxed crystal. The k-mesh may be coarse for the vibrations. It wasn't refined further, since a small error in their forces would change the static permittivity by under 4%.", "Electronic permittivity ε∞, with the ions held: 9.59. Well below the gap and above the vibrations, the mean gives a refractive index of 3.097. In r²SCAN+D3, whose gaps are usually too narrow, the least direct gap is only 1.11 eV, so the index and the figures that follow from it may be too large. In our tests r²SCAN's ε∞ was 7% above measurement in GaAs, but 29% in Cu₂O, whose band edge has d states.", "Born charges in e, as means over directions: In +2.56, P −2.56.", "Static permittivity, with the ions free and the cell held: 12.5. The ions' part comes from the vibration at 301 cm⁻¹, whose kinetic energy is 79% P and 21% In.", "Optical vibrations at Γ, without the longitudinal shift, in cm⁻¹: 301* (×3). Those marked * are infrared-active. With the field that a long polar wave brings, the highest frequency in any direction is 343 cm⁻¹."], "on_the_method": {"caveats": ["In r²SCAN+D3, whose gaps are usually too narrow, the least direct gap is only 1.11 eV, so the index and the figures that follow from it may be too large."]}}, "run_times": {"this_calculation": ["Our DFT code, r²SCAN+D3 DFPT Γ-point phonons, permittivity and Born charges with their ground state (2 atoms, 432 k-points, 1,536-point non-uniform k-mesh for the field's response in a reduced basis): 66 s on 4 vCPUs (Intel Xeon)."]}}